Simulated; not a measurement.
{"formula": "Ti2CrCo", "space_group": "Fm-3m", "property": "magnetic ground state among collinear orders", "method": {"name": "r²SCAN", "program": "dft", "known_error": "On metals of V to Ni other than oxides and halides in our tests, it told rightly whether a magnet has a net moment or is an antiferromagnet in 82 of 96, made strong magnets' net moments 14% too large on average, and gave moments to 13 of 22 that have no magnetic order. Its competing phases and elements may have used any of our builds. Put on one zero, their energies agreed within 0.13 meV per atom in nine of ten, but about one magnetic run in fifty ended in another state."}, "notes": ["The moments are spins alone, and a site's is that within a sphere whose radius is about 0.4 of its atom's shortest bond.", "Moments that are too large can reverse the polarisation's sign, as they do in iron.", "r²SCAN puts the magnetic metals Cr, Fe and Co too low in energy beside many of their compounds, so one that has been made can seem unstable, most of all where that element is among its competing phases.", "In our tests r²SCAN made most magnetic metals' net moments too large, a few by over half. A weak moment can be several times too large, and even a large one may not be real."], "caution": "Some of these results are doubtful; see the notes after them.", "structure": {"cell": {"a": 6.084}, "sites": [["Ti", "8c", 0.25, 0.25, 0.25], ["Cr", "4a", 0, 0, 0], ["Co", "4b", 0.5, 0.5, 0.5]], "relaxed_in": "r²SCAN", "starting_structure": "a calculated one from the Alexandria database"}, "values": {"magnetic_order": "ferrimagnetic", "kind_of_order_is_decided_in_this_method": true, "net_moment_μB_per_formula_unit": 2.4, "magnetisation_T": 0.5, "site_moments_μB": {"Ti": -0.56, "Cr": 2.44, "Co": 1.49}, "spin_polarisation_at_fermi_level_percent": -32, "list_of_orders": [{"order": "parallel spins on Cr and Co with Ti opposed", "energy_meV_per_magnetic_atom": -9.6}, {"order": "spins opposed in 1/3 of the Co–Cr pairs at 3.01 Å and 2/3 of the Cr–Cr pairs at 4.26 Å (1.6 μB on Cr and 1.2 μB on Co)", "energy_meV_per_magnetic_atom": -1.0}, {"order": "Co opposed to Cr (spins opposed in all of the Co–Cr pairs at 3.01 Å and none of the Cr–Cr pairs at 4.26 Å) (2.0 μB on Cr and 0.8 μB on Co)", "energy_meV_per_magnetic_atom": 0}]}, "ground_state": {"method": "r²SCAN", "program": "dft", "energy_above_hull_meV_per_atom": 99}, "notes_on_the_results": {"notes": ["By their coarse meshes of k-points, the list's energies can be several meV off.", "The polarisation is averaged over about 0.1 eV, and is negative since it favours the minority spin.", "This is the lowest state found from 12 collinear starts. The list's distances and energies, per Cr or Co atom, are from rougher runs with fewer k-points, on the structure relaxed from parallel spins. With the two compared states relaxed and with the full k-points, the best other state whose large spins aren't parallel lies 13.4 meV per Cr or Co atom higher. The list leaves out further states, from +49 up."]}}